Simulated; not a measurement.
{"formula": "TiRh5", "space_group": "Cmmm", "property": "orbital make-up of the electronic states", "method": {"name": "r²SCAN, with Löwdin's projections of the states", "program": "our DFT code", "known_error": "In our tests on 61 crystals, our DFT code and VASP agreed within 0.05 eV on a centre and 1 point on a share nine times in ten, but another choice of orbitals often changes a share by 10 to 60% of itself, and typically moves a centre by 0.1 eV, or by 0.3 for an early metal's d and 0.7 for a metal's p."}, "notes": ["Our DFT code projects the states on free atoms' orbitals, made orthogonal by Löwdin's method, and our own script averages over energy, so counts and shares are approximate.", "A shell's centre is the mean energy of the middle 80% of its filled states, over all its element's atoms, and its marks are the means around their 10% and 90% points. Its count includes its share of the bonds, so a formally empty shell has one too.", "Energies are from the Fermi level, and states are counted down to −12 eV, or −17 for Ti 3d. A shell may have gaps between its marks, so its centre is a mean and needn't be a level. Weight in a distant band can pull a mark far out, and the centre too.", "Densities of states are of both spins, and are converged to about 5%, except beside narrow peaks and in dips. Those at the Fermi level are averaged over about 0.1 eV, so beside a steep edge they take in its tail.", "The rest of the states lies in shells that aren't named, such as most elements' outer s, or in no orbital, as between the atoms. Most metals' empty p shells aren't projected on, so their neighbours' counts and shares take in part of that weight."], "values": {"filled_shells": {"Ti 3d": {"electrons_per_atom": 2.7, "centre_eV": -2.4, "lower_mark_eV": -4.9, "upper_mark_eV": -0.5}, "Rh 4d": {"electrons_per_atom": 8.2, "centre_eV": -2.87, "lower_mark_eV": -5.1, "upper_mark_eV": -0.7}}, "states_at_the_fermi_level_per_eV_per_atom": 1.05, "mean_states_per_eV_per_atom_in_ranges_from_the_fermi_level": {"−1.5 to 0 eV": 1.35, "−0.3 to 0 eV": 1.14, "0 to 0.3 eV": 0.83, "0 to 1.5 eV": 0.77}, "shares_at_the_fermi_level_percent": {"Rh 4d": 82, "Ti 3d": 9, "the rest": 9}, "states_at_the_fermi_level_per_eV_per_atom_of_its_element": {"Ti 3d": 0.56, "Rh 4d": 1.04}}, "structure": {"cell": {"a": 3.801, "b": 11.494, "c": 3.817}, "sites": [["Ti", "2a", 0, 0, 0], ["Rh", "2c", 0.5, 0, 0.5], ["Rh", "4i", 0, 0.3361, 0], ["Rh", "4j", 0, 0.1674, 0.5]], "relaxed_in": "r²SCAN", "starting_structure": "a calculated one from the Alexandria database"}, "ground_state": {"method": "r²SCAN", "program": "our DFT code", "energy_above_hull_meV_per_atom": 23, "magnetic_order": "none"}, "notes_on_the_results": {"notes": ["Within 1.5 eV of the Fermi level the density of states, per eV and atom and averaged over about 0.1 eV, is highest (1.64) at −1.20 eV. Within 1.5 eV of the Fermi level it is lowest (0.65) at +1.10 eV."]}, "run_times": {"this_property": ["Our DFT code, r²SCAN single point with density of states (6 atoms, 900 k-points, 5,508-point k-mesh for the density of states): 20 s on 16 vCPUs (AMD EPYC)."]}}